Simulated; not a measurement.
{"material": "amorphous SiO₂/largely crystalline HfO₂ with an oxide layer of 50% Hg and 50% Yb", "family": "dipole layers between amorphous silica and largely crystalline hafnia", "design": {"dopant": "Yb", "codopant": "Hg", "share": 50}, "added_cations_1e14_per_cm2": {"Hg": 3.63, "Yb": 3.63}, "method": "Learned potentials made this structure. NEP89 quenched the two films, and PET-MAD relaxed them, and then, with every mass set to 25 u, melted the middle of the stack at 5000 K, held it at 3200 K for 4.5 ps, cooled it to 1400 K in 9 ps and then to 100 K, and relaxed it. r²SCAN in VASP at 420 eV (PAW, Γ point, dipole correction) then relaxed it for up to 12 steps, towards 0.12 eV/Å. Atoms tagged 0 stayed where the potentials put them, and those tagged 2 moved as one body. A threshold shift is the vacuum step of a blank, which is the same stack with a layer of HfO₂, less this stack's. The learned potential is poor for open 4f shells, so it melted Lu in place of Yb, and only the DFT relaxation tells the two apart. There Yb is trivalent, with its 4f electrons held in the core, so their levels are left out of the gap. Our DFT code has no PAW file of Eu, Gd or Yb with 4f in the core, so VASP calculated these cells. The undoped ones are our DFT code's.", "check_against_measurements": "This method missed its check: for six elements, differences between mean shifts were 0.32 V off, where 0.25 was allowed and predicting no change gives 0.44. That supports a large change's direction, and not its size. The other quantities are unchecked. No measured shift was compared for Hg. No measured shift was compared for Yb.", "limits": "There is no silicon channel, gate metal or fixed charge, and the layer was put at the interface by hand. The potentials have no explicit long-range electrostatics. PET-MAD's energies favour large dipoles more than r²SCAN's do, so it probably exaggerates differences between layers. The slab's free faces can set its gap. The melt's height is fixed by an assumed volume for each oxide, which the added thickness mostly repeats.", "note": "This is one small glass. Its step scatters from glass to glass by 0.6 to 1.2 V, depending on the layer, so only the mean of many is a prediction. A state's shares are of its weight inside VASP's PAW spheres, and another division would give other shares.", "zero_of_the_shifts": "The blank only adds HfO₂ to HfO₂, which should shift nothing, yet its vacuum step lies 0.26 ± 0.05 V from that of the stack with no layer, for an unknown cause. So the zero of these shifts is unsure by about that much, and those from the blank were mostly more negative than the measured ones.", "left_out_of_the_mean_because": "the gap was under 0.2 eV", "r2SCAN": {"vacuum_step_hafnia_less_silica_eV": -1.348, "slab_gap_eV": 0.002, "highest_filled_state_shares": {"O": 0.92, "Si": 0.0, "Hf": 0.06, "Yb": 0.01, "Hg": 0.01}, "lowest_empty_state_shares": {"O": 0.93, "Si": 0.0, "Hf": 0.05, "Yb": 0.01, "Hg": 0.01}, "threshold_shift_V": -0.651, "largest_force_left_eV_per_angstrom": 1.792, "dopants": {"Hg": {"effective_coordination_number": 4.23, "oxygen_bond_angstrom": 2.491, "share_of_its_oxygens_on_Si": 0.71, "share_of_its_oxygens_on_Hf": 0.24}, "Yb": {"effective_coordination_number": 4.99, "oxygen_bond_angstrom": 2.201, "share_of_its_oxygens_on_Si": 0.44, "share_of_its_oxygens_on_Hf": 0.61}}, "Si_O_Si_bridges": 41, "oxygens_on_one_Si": 13, "O_O_bonds": 0}, "structure_from_the_learned_potentials": {"cell_angstrom": [10.5, 10.5, 29.0], "elements": "O O O O Si O O Si O O O Si O O Si O O Si O O O O O O O O O O Si O Si O Si O O Si O Si O O O O Si O Si O O Si O O Si Si Si O O Si O O O O O Si Si O Si Si O Si Si Si O O O O O O O O O O O Hf Hf O Hf Hf O O O O O O O O O O O O O Hf O Hf O Hf O O O Hf O O O O Hf O O O O O Hf O Hf O Hf Hf Hf Hf Hf Hf Hf Hf O O O Hf Hf O O Hf O O O Hf O Hf O O Yb Hg Yb Hg O O O O O O Yb Hg Hg O Yb O", "tags": "101111010100111100110011010010011000100010010101010101110000000101001001112111112221212111222121222222121211122211112212112111112122122222221112111111111111111111", "positions_angstrom": [[9.818, 3.698, 9.828], [8.316, 8.392, 5.412], [4.333, 4.87, 9.38], [0.931, 1.613, 10.024], [0.67, 3.133, 10.544], [8.027, 4.322, 16.864], [6.318, 6.711, 5.233], [3.707, 3.599, 10.171], [1.421, 1.264, 5.487], [5.906, 0.685, 10.703], [6.534, 1.057, 5.912], [5.37, 5.598, 5.925], [3.872, 9.826, 9.894], [6.986, 2.031, 16.066], [8.585, 9.266, 11.434], [0.584, 2.924, 12.105], [9.181, 1.003, 5.553], [1.27, 0.757, 8.784], [7.639, 10.225, 12.338], [7.416, 2.462, 12.085], [0.269, 9.429, 5.688], [5.67, 9.144, 5.72], [8.685, 7.771, 12.051], [2.9, 8.837, 7.328], [2.613, 5.385, 7.528], [9.76, 5.143, 15.222], [7.86, 4.992, 8.089], [8.038, 2.604, 7.27], [7.154, 3.064, 17.334], [3.978, 0.631, 5.688], [2.709, 4.539, 6.144], [0.591, 7.499, 11.064], [3.038, 8.844, 8.858], [3.137, 3.019, 6.441], [5.168, 0.045, 7.985], [8.206, 8.943, 8.312], [1.464, 9.618, 9.562], [0.126, 0.5, 6.07], [1.202, 4.577, 5.551], [2.591, 0.856, 7.857], [2.086, 3.847, 10.126], [9.595, 8.329, 7.733], [6.825, 8.054, 5.994], [3.368, 7.303, 9.368], [2.78, 1.459, 6.356], [4.156, 2.134, 9.554], [8.992, 4.563, 5.75], [9.719, 6.628, 11.443], [10.44, 6.802, 5.759], [4.198, 3.647, 11.749], [10.389, 5.257, 6.232], [0.967, 9.073, 11.168], [3.793, 6.082, 8.368], [10.089, 9.904, 11.399], [9.085, 6.194, 9.989], [6.667, 1.044, 12.12], [3.939, 5.173, 5.256], [8.042, 10.459, 7.746], [7.034, 8.044, 7.623], [0.086, 0.824, 7.683], [4.993, 6.322, 7.325], [9.786, 8.22, 6.118], [7.77, 4.099, 6.739], [8.063, 9.074, 9.904], [9.235, 4.966, 8.958], [4.803, 0.603, 9.505], [6.305, 4.276, 6.081], [5.329, 0.082, 6.362], [8.16, 5.208, 15.471], [7.97, 1.132, 6.634], [10.423, 5.112, 7.866], [2.075, 9.345, 12.296], [6.914, 8.113, 18.424], [10.485, 2.757, 17.34], [5.722, 7.118, 23.713], [0.002, 8.564, 18.472], [5.752, 3.499, 17.986], [2.852, 8.941, 19.18], [4.662, 9.135, 17.525], [3.317, 0.636, 15.535], [8.484, 1.867, 21.951], [1.764, 8.864, 23.339], [4.35, 0.115, 22.24], [9.733, 3.555, 20.019], [9.598, 3.617, 22.24], [5.418, 5.23, 19.328], [5.762, 5.362, 21.757], [9.936, 5.393, 12.38], [6.835, 10.372, 19.642], [4.388, 0.261, 20.078], [8.163, 7.113, 23.765], [2.912, 0.114, 23.764], [3.235, 5.365, 21.952], [7.327, 5.327, 19.295], [0.471, 7.117, 23.711], [4.685, 3.5, 20.153], [5.722, 3.614, 23.715], [0.514, 8.863, 21.754], [2.912, 3.614, 23.767], [1.763, 5.364, 23.339], [8.163, 0.114, 23.763], [7.016, 8.864, 23.34], [7.76, 2.257, 18.639], [1.764, 1.862, 23.339], [2.642, 4.205, 17.129], [0.512, 5.365, 21.753], [1.774, 6.303, 15.867], [3.698, 5.477, 16.054], [4.707, 7.044, 20.101], [3.235, 1.866, 21.951], [8.486, 8.864, 21.95], [8.483, 5.366, 21.949], [0.527, 7.749, 16.658], [10.373, 5.868, 17.803], [1.187, 3.563, 14.688], [4.944, 6.074, 17.471], [8.163, 3.616, 23.767], [5.762, 1.856, 21.757], [5.206, 8.914, 19.461], [0.511, 1.856, 21.755], [5.674, 1.745, 19.444], [9.726, 0.044, 20.172], [7.015, 1.863, 23.341], [8.432, 9.206, 19.127], [5.368, 0.896, 15.613], [0.781, 4.427, 16.538], [9.856, 1.778, 18.876], [9.237, 5.441, 19.409], [4.349, 3.616, 22.243], [3.049, 10.359, 17.607], [2.912, 7.114, 23.765], [5.763, 8.862, 21.757], [1.38, 0.667, 18.736], [9.6, 0.116, 22.238], [7.015, 5.364, 23.341], [3.235, 8.865, 21.95], [0.472, 3.616, 23.709], [4.35, 7.116, 22.24], [5.722, 0.116, 23.713], [0.471, 0.115, 23.711], [1.881, 9.175, 16.511], [1.102, 9.467, 19.788], [9.687, 8.633, 15.617], [9.6, 7.115, 22.238], [6.526, 9.839, 15.524], [4.284, 7.301, 15.019], [8.666, 10.451, 15.651], [3.136, 8.289, 13.695], [5.979, 7.83, 16.393], [1.31, 0.989, 14.97], [4.804, 1.164, 17.617], [5.672, 1.316, 13.474], [8.948, 0.107, 17.729], [4.535, 4.202, 14.747], [7.642, 4.298, 14.21], [9.846, 1.377, 14.579], [9.712, 3.602, 13.561], [5.57, 6.748, 11.877], [2.637, 3.664, 13.235], [7.429, 6.589, 15.6], [5.92, 3.61, 13.242], [9.253, 7.266, 20.171]]}, "structure_after_r2SCAN": {"cell_angstrom": [10.5, 10.5, 29.0], "elements": "O O O O Si O O Si O O O Si O O Si O O Si O O O O O O O O O O Si O Si O Si O O Si O Si O O O O Si O Si O O Si O O Si Si Si O O Si O O O O O Si Si O Si Si O Si Si Si O O O O O O O O O O O Hf Hf O Hf Hf O O O O O O O O O O O O O Hf O Hf O Hf O O O Hf O O O O Hf O O O O O Hf O Hf O Hf Hf Hf Hf Hf Hf Hf Hf O O O Hf Hf O O Hf O O O Hf O Hf O O Yb Hg Yb Hg O O O O O O Yb Hg Hg O Yb O", "tags": "101111010100111100110011010010011000100010010101010101110000000101001001112111112221212111222121222222121211122211112212112111112122122222221112111111111111111111", "positions_angstrom": [[9.774, 3.687, 9.829], [8.316, 8.392, 5.412], [4.264, 4.888, 9.428], [0.939, 1.619, 10.032], [0.587, 3.11, 10.606], [7.912, 4.775, 17.075], [6.318, 6.711, 5.233], [3.626, 3.625, 10.231], [1.421, 1.264, 5.487], [5.806, 0.881, 10.802], [6.534, 1.057, 5.912], [5.37, 5.598, 5.925], [3.888, 9.882, 9.915], [6.932, 2.392, 16.435], [8.513, 9.358, 11.429], [0.398, 2.941, 12.172], [9.181, 1.003, 5.553], [1.27, 0.757, 8.784], [7.532, 10.311, 12.312], [7.35, 2.586, 12.307], [0.269, 9.429, 5.688], [5.67, 9.144, 5.72], [8.572, 7.842, 12.013], [2.874, 8.912, 7.385], [2.613, 5.385, 7.528], [9.616, 5.449, 15.363], [7.86, 4.992, 8.089], [8.038, 2.604, 7.27], [7.118, 3.511, 17.64], [3.978, 0.631, 5.688], [2.709, 4.539, 6.144], [0.505, 7.552, 11.097], [3.002, 8.89, 8.943], [3.137, 3.019, 6.441], [5.168, 0.045, 7.985], [8.206, 8.943, 8.312], [1.463, 9.631, 9.602], [0.126, 0.5, 6.07], [1.202, 4.577, 5.551], [2.591, 0.856, 7.857], [2.003, 3.865, 10.229], [9.595, 8.329, 7.733], [6.825, 8.054, 5.994], [3.36, 7.337, 9.32], [2.78, 1.459, 6.356], [4.068, 2.187, 9.541], [8.992, 4.563, 5.75], [9.618, 6.701, 11.42], [10.44, 6.802, 5.759], [4.095, 3.655, 11.83], [10.389, 5.257, 6.232], [0.916, 9.114, 11.214], [3.793, 6.082, 8.368], [10.041, 9.956, 11.443], [9.072, 6.223, 9.953], [6.586, 1.167, 12.245], [3.939, 5.173, 5.256], [8.042, 10.459, 7.746], [7.034, 8.044, 7.623], [0.086, 0.824, 7.683], [4.993, 6.322, 7.325], [9.786, 8.22, 6.118], [7.77, 4.099, 6.739], [8.055, 9.148, 9.889], [9.235, 4.966, 8.958], [4.796, 0.677, 9.514], [6.305, 4.276, 6.081], [5.329, 0.082, 6.362], [8.008, 5.536, 15.609], [7.97, 1.132, 6.634], [10.423, 5.112, 7.866], [2.06, 9.352, 12.307], [6.965, 8.692, 18.747], [10.417, 3.303, 17.715], [5.784, 7.724, 24.093], [0.049, 9.028, 18.971], [5.724, 3.971, 18.321], [2.925, 9.494, 19.63], [4.633, 9.549, 17.896], [3.314, 1.03, 15.935], [8.546, 2.472, 22.33], [1.826, 9.469, 23.719], [4.413, 0.72, 22.62], [9.738, 4.127, 20.431], [9.66, 4.222, 22.62], [5.429, 5.76, 19.646], [5.824, 5.967, 22.137], [9.786, 5.486, 12.404], [6.867, 10.923, 20.033], [4.447, 0.814, 20.495], [8.226, 7.718, 24.145], [2.974, 0.72, 24.144], [3.297, 5.97, 22.331], [7.334, 5.864, 19.582], [0.533, 7.722, 24.091], [4.782, 4.08, 20.551], [5.784, 4.22, 24.094], [0.576, 9.468, 22.134], [2.974, 4.22, 24.147], [1.826, 5.97, 23.719], [8.225, 0.719, 24.143], [7.078, 9.469, 23.72], [7.782, 2.814, 18.995], [1.826, 2.468, 23.719], [2.542, 4.486, 17.167], [0.574, 5.97, 22.133], [1.735, 6.726, 16.251], [3.706, 5.799, 16.259], [4.81, 7.607, 20.458], [3.297, 2.471, 22.33], [8.548, 9.469, 22.33], [8.546, 5.971, 22.329], [0.494, 8.166, 17.144], [10.274, 6.29, 18.082], [1.054, 3.97, 14.781], [4.863, 6.47, 17.751], [8.225, 4.221, 24.147], [5.824, 2.462, 22.137], [5.261, 9.443, 19.81], [0.574, 2.461, 22.135], [5.709, 2.287, 19.809], [9.804, 0.61, 20.584], [7.077, 2.468, 23.721], [8.475, 9.718, 19.557], [5.355, 1.254, 15.934], [0.646, 4.856, 16.678], [9.875, 2.347, 19.285], [9.231, 5.969, 19.774], [4.411, 4.221, 22.623], [3.062, 10.839, 17.996], [2.974, 7.72, 24.144], [5.825, 9.468, 22.137], [1.425, 1.191, 19.142], [9.663, 0.721, 22.618], [7.077, 5.97, 23.721], [3.297, 9.47, 22.33], [0.534, 4.222, 24.089], [4.412, 7.722, 22.62], [5.784, 0.721, 24.093], [0.533, 0.72, 24.091], [1.812, 9.638, 17.034], [1.162, 10.028, 20.201], [9.546, 8.954, 16.187], [9.662, 7.721, 22.618], [6.503, 10.202, 15.943], [4.273, 7.621, 15.276], [8.626, 10.811, 16.109], [3.153, 8.485, 13.81], [5.971, 8.21, 16.741], [1.279, 1.325, 15.356], [4.835, 1.581, 17.993], [5.66, 1.442, 13.688], [9.017, 0.628, 18.176], [4.493, 4.48, 14.922], [7.501, 4.543, 14.399], [9.793, 1.658, 14.92], [9.596, 3.815, 13.683], [5.557, 6.802, 12.137], [2.534, 3.827, 13.328], [7.234, 6.902, 15.751], [5.84, 3.743, 13.382], [9.238, 7.791, 20.566]]}, "run_times": ["melt and quench of 2 cells with the learned potential PET-MAD, 64 runs (162 atoms): 2,066 to 5,110 s each on 4 vCPUs (AMD EPYC, Intel Xeon).", "r²SCAN relaxation in VASP, 114 runs (162 atoms): 1,235 to 19,064 s each on 16 vCPUs (AMD EPYC, Intel Xeon).", "HSE06 single point in VASP, 3 runs (162 atoms): 1,603 to 1,974 s each on 16 vCPUs (AMD EPYC)."]}